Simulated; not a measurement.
{"formula": "CoSb2O6", "space_group": "P-31m", "property": "phonon spectrum", "method": {"name": "harmonic phonons by finite displacements in r²SCAN+U", "program": "The DFT code for the forces and phonopy 4.13 for the interpolation, with our own scripts for the force constants and sums", "known_error": "In our tests of r²SCAN on magnetic insulators, mostly with a U, the highest optical frequency at Γ, without any longitudinal shift, was typically 1% from the measured one and at worst 35% (17 crystals), and the entropy, which lacks the spins' part, up to 22% too low (4)."}, "notes": ["The force constants are from frozen waves at 4 distinct wavevectors, on a superlattice that is at least 8 Å across.", "The LO–TO splitting is from Born charges and ε∞ found by perturbation theory with PBEsol+U, on the crystal as relaxed in PBEsol+U, with a U of 3.32 eV on Co, so the longitudinal modes and the highest frequency are less sure than the rest.", "The optical frequencies at Γ are without the shift of the longitudinal modes.", "On a superlattice under 10 Å across the displacements may be off by 5% or more, since it has few of the long waves on which they rest.", "The sums over the modes are given whether or not the crystal survives to each temperature, and leave out anharmonicity, thermal expansion and the spins' part.", "An instability between the calculated wavevectors could be missed, as could a weak one to a uniform strain.", "The Debye temperature is that of a Debye spectrum with the same mean frequency, and can lie far from the usual one, which rests on the sound waves.", "The dispersion's lines are in the reciprocal axes of the conventional cell, and run from Γ up to the wave that doubles the primitive cell. A point with * is interpolated, which is least sure for the lowest branches, and can make a real mode imaginary. At ζ = 0 the longitudinal modes have their shift for that direction. On a superlattice under 10 Å across, a low mode with * can be off by half or more, as one was in our test of HfVGe.", "The values leave out spin–orbit coupling.", "The remaining notes are on the crystal's structure and ground state.", "In our tests on oxides, the gap in r²SCAN with a U missed measured ones by 0.5 eV on average, and was about as often too wide as too narrow.", "r²SCAN+U can choose the wrong magnetic order, or give one to a crystal that really has none."], "caution": "The crystal's structure or ground state is in some doubt; see the notes after the results.", "structure": {"cell": {"a": 5.193, "c": 4.481}, "sites": [["Co", "1a", 0, 0, 0], ["Sb", "2d", "1/3", "2/3", 0.5], ["O", "6k", 0.3516, 0, 0.263]], "relaxed_in": "r²SCAN+U (U = 2.3 eV on Co)", "starting_structure": "a calculated one from the Open Quantum Materials Database"}, "values": {"has_imaginary_modes": false, "highest_frequency_cm-1": 698, "optical_frequencies_at_gamma_cm-1": [118, 156, 185, 185, 278, 279, 279, 323, 323, 332, 332, 399, 532, 532, 537, 537, 548, 571, 571, 577, 644, 644, 657, 662], "highest_longitudinal_frequency_at_gamma_cm-1": 688, "frequencies_at_zone_boundary_cm-1": {"A": [77, 77, 135, 145, 164, 164, 193, 227, 227, 321, 321, 331, 355, 355, 362, 508, 508, 524, 524, 561, 561, 603, 645, 645, 665, 665, 691], "M": [95, 102, 108, 149, 156, 159, 219, 233, 249, 256, 311, 328, 347, 356, 400, 503, 518, 545, 547, 583, 588, 591, 633, 649, 658, 674, 688], "L": [98, 110, 134, 140, 170, 187, 197, 231, 236, 277, 297, 302, 309, 364, 428, 519, 526, 543, 545, 554, 594, 605, 617, 618, 659, 671, 683]}, "dispersion_cm-1": {"(ζ, 0, 0)": {"ζ = 0": [0, 0, 0, 118, 156, 185, 193, 278, 279, 279, 323, 332, 332, 368, 399, 532, 537, 537, 548, 565, 571, 577, 644, 644, 657, 662, 688], "ζ = 1/4*": [52, 67, 121, 126, 153, 173, 175, 256, 273, 274, 319, 330, 337, 368, 396, 518, 533, 542, 547, 561, 575, 596, 638, 647, 656, 668, 689], "ζ = 1/2": [95, 102, 108, 149, 156, 159, 219, 233, 249, 256, 311, 328, 347, 356, 400, 503, 518, 545, 547, 583, 588, 591, 633, 649, 658, 674, 688]}, "(ζ, ζ, 0)": {"ζ = 0": [0, 0, 0, 118, 156, 185, 193, 278, 279, 279, 323, 332, 332, 368, 399, 532, 537, 537, 548, 565, 571, 577, 644, 644, 657, 662, 688], "ζ = 1/3*": [113, 113, 128, 144, 148, 148, 217, 217, 257, 288, 288, 326, 346, 346, 406, 492, 521, 521, 577, 580, 580, 612, 633, 633, 675, 675, 678], "ζ = 1/2": [95, 102, 108, 149, 156, 159, 219, 233, 249, 256, 311, 328, 347, 356, 400, 503, 518, 545, 547, 583, 588, 591, 633, 649, 658, 674, 688]}, "(0, 0, ζ)": {"ζ = 0": [0, 0, 0, 118, 185, 185, 204, 279, 279, 279, 323, 323, 332, 332, 399, 532, 532, 537, 537, 571, 571, 577, 644, 644, 657, 662, 664], "ζ = 1/4*": [51, 51, 90, 132, 176, 176, 202, 251, 251, 298, 321, 321, 347, 347, 386, 521, 521, 535, 535, 558, 558, 588, 648, 655, 657, 657, 681], "ζ = 1/2": [77, 77, 135, 145, 164, 164, 193, 227, 227, 321, 321, 331, 355, 355, 362, 508, 508, 524, 524, 561, 561, 603, 645, 645, 665, 665, 691]}}, "density_of_states": {"bin_width_cm-1": 40, "percent_of_modes": [0, 2, 7, 8, 9, 4, 6, 7, 8, 2, 3, 0, 4, 13, 9, 6, 11, 3]}, "mean_frequency_cm-1": 393, "mean_frequency_by_element_cm-1": {"Co": 170, "Sb": 240, "O": 481}, "debye_temperature_of_the_mean_frequency_K": 754, "widest_gap_cm-1": 54, "branch_groups": [{"branches": 15, "range_cm-1": [0, 437], "kinetic_energy_percent": {"O": 45, "Sb": 35, "Co": 20}}, {"branches": 12, "range_cm-1": [491, 698], "kinetic_energy_percent": {"O": 93}}], "zero_point_energy_meV_per_atom": 73.1, "vibrational_free_energy_meV_per_atom": {"50 K": 73, "100 K": 72, "200 K": 64, "298 K": 50, "600 K": -29, "1000 K": -188}, "vibrational_entropy_J_per_K_mol_atoms": {"50 K": 0.9, "100 K": 3.9, "200 K": 10.9, "298 K": 17.3, "600 K": 31.8, "1000 K": 43.9}, "isochoric_heat_capacity_J_per_K_mol_atoms": {"50 K": 2.3, "100 K": 6.7, "200 K": 13.8, "298 K": 18.2, "600 K": 22.8, "1000 K": 24.1}, "isochoric_specific_heat_at_298_K_J_per_g_K": 0.41, "mean_on_site_force_constant_N_per_m": {"Co": 111, "Sb": 601, "O": 243}, "rms_displacement_along_one_axis_at_298_K_Å": {"Co": 0.076, "Sb": 0.059, "O": 0.074}, "rms_displacement_along_one_axis_at_0_K_Å": {"Co": 0.043, "Sb": 0.029, "O": 0.052}, "rms_displacement_by_axis_at_298_K_Å": {"Co": {"c": 0.081, "perpendicular to c": 0.074}, "Sb": {"c": 0.068, "perpendicular to c": 0.054}, "O": {"c": 0.077, "perpendicular to c": 0.073}}}, "ground_state": {"method": "r²SCAN+U", "program": "dft", "energy_above_hull_meV_per_atom": 82, "magnetic_order": "antiferromagnetic"}, "notes_on_the_results": {"notes": ["The zone's boundary is listed only where a wave doubles the cell. The softest mode there has 75% of its kinetic energy on Sb and 25% on O, and moves the atoms mostly perpendicular to c.", "The forces are those of its calculated antiferromagnetic order at 0 K.", "The remaining notes are on the crystal's structure and ground state.", "The crystal lies 82 meV per atom above another structure of this formula, a measured one (COD 1530639) in space group P4_2/mnm."]}, "run_times": {"this_property": ["r²SCAN+U single point (18 atoms, 144 k-points, spin-polarised): 30 s on 4 vCPUs (AMD EPYC).", "r²SCAN+U single point, 28 runs (spin-polarised): from 22 s (18 atoms, 144 k-points) to 79 s (36 atoms, 72 k-points) on 16 vCPUs (AMD EPYC), summing to 22 min.", "PBEsol+U single point, 5 runs (18 atoms, spin-polarised): from 7 s (48 k-points) to 18 s (245 k-points) on 4 vCPUs (AMD EPYC), summing to 47 s.", "PBEsol+U search for the lowest filling of the orbitals, 2 runs (18 atoms, 18 k-points, spin-polarised, light settings): 4 to 15 s each on 4 vCPUs (AMD EPYC).", "PBEsol+U relaxation (18 atoms, 48 k-points, spin-polarised, 6 steps): 15 s on 4 vCPUs (AMD EPYC).", "PBEsol+U single point with band energies (18 atoms, 245 k-points, bands at 52 k-points, spin-polarised): 13 s on 16 vCPUs (AMD EPYC).", "PBEsol+U single point with band energies (18 atoms, 245 k-points, bands at 9 k-points, spin-polarised): 19 s on 4 vCPUs (AMD EPYC).", "PBEsol+U DFPT permittivity and Born charges with their ground state (18 atoms, 75 k-points, 144-point k-mesh for the field's response in a reduced basis, spin-polarised): 1.9 min on 16 vCPUs (AMD EPYC).", "phonopy, phonon spectrum and thermal properties from given force constants (9 atoms): 5 s on 4 vCPUs (Intel Xeon).", "phonopy, phonon density of states from given force constants (9 atoms): 3 s on 4 vCPUs (Intel Xeon).", "phonopy, phonon dispersion from given force constants (9 atoms): 2 s on 4 vCPUs (Intel Xeon).", "Together these used 6.7 vCPU-hours."]}}